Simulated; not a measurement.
{"formula": "Rb2MnS2", "space_group": "Ibam", "property": "Bader charges", "method": {"name": "r²SCAN+rVV10, with Bader's analysis of the density", "program": "our DFT code", "known_error": "In our tests on over 100 crystals, our DFT code's and VASP's mean charges of an element differed by 0.01 e in the median, and by about 0.3 e at most, in perchlorates, where our DFT code's match a calculation with all the electrons."}, "notes": ["A Bader charge is not an oxidation state: in a salt it's usually smaller, and in an alloy it also counts how the atoms share the space.", "Our own script averages the atoms' charges, and gives any maximum of the density on a bond between two like atoms of a non-metal or metalloid to those atoms.", "The remaining notes are on the crystal's structure and ground state.", "Without a U, the gap in r²SCAN+rVV10 of a compound with moments on an open d shell can be several times too narrow.", "r²SCAN+rVV10 can choose the wrong magnetic order, or give one to a crystal that really has none."], "structure": {"cell": {"a": 7.072, "b": 13.127, "c": 6.184}, "sites": [["Rb", "8j", 0.1561, 0.3516, 0], ["Mn", "4a", 0, 0, 0.25], ["S", "8j", 0.1856, 0.0997, 0]], "relaxed_in": "r²SCAN+rVV10", "starting_structure": "a measured one from the Crystallography Open Database"}, "values": {"mean_charges_e": {"Rb": 0.79, "Mn": 1.12, "S": -1.35}, "mean_basin_volumes_Å3": {"Rb": 28.8, "Mn": 12.9, "S": 36.5}}, "ground_state": {"method": "r²SCAN+rVV10", "program": "our DFT code", "energy_above_hull_meV_per_atom": 0, "magnetic_order": "antiferromagnetic"}, "run_times": {"this_property": ["Our DFT code, r²SCAN+rVV10 single point with Bader charges (10 atoms, 128 k-points, spin-polarised): 25 s on 16 vCPUs (AMD EPYC)."]}}